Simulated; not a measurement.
{"property": "core-level binding energies and their shifts (XPS)", "surface": "Si(100)-(2×1), with one H on each dimer atom", "species": "AlCl3 (aluminium trichloride), adsorbed whole. Its Al is bonded to 1 H of the surface.", "structure_from": "r²SCAN+rVV10 in our DFT code relaxed it, after a search with a learned potential. It's the lowest structure found in which the adsorbate stays whole, and its reactions, which may lead lower, weren't searched for. In that functional it lies at -0.74 eV from the clean slab and the free adsorbate.", "series": ["Core levels after adsorption of the methylaluminium chlorides on Si(100)-(2×1), with one H on each dimer atom, changing the number of Cl", "Core levels after adsorption of compounds of Al on Si(100)-(2×1), with one H on each dimer atom, changing the ligands", "Core levels after adsorption of the compounds MCl3 on Si(100)-(2×1), with one H on each dimer atom, changing the central atom M", "Core levels after adsorption of AlCl3 on H-ended (100) faces, changing the semiconductor", "Core levels after adsorption of AlCl3 on H-ended Si, changing the face", "Core levels after adsorption of AlCl3 on the metals, nitrides and oxides that meet in selective deposition, changing the surface", "Core levels after adsorption of AlCl3 on Si(100), changing how the surface is ended"], "slab": "The slab was cut from the bulk crystal, with 7 atomic layers and an H-capped back. The lowest 2 layers and their H are held. Here its cell has 56 Si, 24 H, Al and 3 Cl in all, on 1.18 nm², which makes 0.85 of the added species per nm². This is the flat monohydride, whereas a wafer that was last cleaned in HF is rougher and richer in H.", "definition": "A binding energy is the energy that takes one electron out of that atom's core shell, with the other electrons relaxed and the nuclei held, as in the main line of an X-ray photoelectron spectrum (XPS). It counts from the clean face's vacuum level, with the substrate's own lines held where they are on the clean face, as spectra are aligned in practice. A measured spectrum counts from the sample's Fermi level, and so lies several eV lower, so it's the distances between the lines here, the substrate's included, that compare with one. A shift is this line less the other, so that a positive one is a higher binding energy. Its initial-state part is the change in the depth of the shell's Kohn–Sham level without a hole, and its final-state part is the rest, which is negative where the hole is better screened. Satellites, multiplets and vibrations are left out.", "method": "Plane-wave PAW DFT in VASP 6.6.1, in r²SCAN, HSE06 and PBEsol, all on that one structure, with a cutoff of 450 eV, real-space projectors, Gaussian smearing of 0.05 eV, a shifted 2×2 mesh, and the Coulomb kernel cut off across the vacuum. The PAW files are Si_GW, H, Al_GW and Cl_GW. Each energy is the difference of two self-consistent total energies, with and without the hole (ΔSCF). The hole is spherical and has no spin, and the rest of the core is frozen. The runs have no spin. The electron leaves the slab. Our own classical correction turns the thin slab, with a hole in every cell, into a thick solid with one hole. It treats the hole as a charge in a layered dielectric (after Komsa and Pasquarello, Phys. Rev. Lett. 110, 095505, 2013), whose permittivity is the slab's own answer to a field in r²SCAN. With a hole the bands' fillings are held, with few or no empty bands, so VASP's warnings of too few bands and of their order are expected. The energy is minimised until a step gains under 3 meV, or for at most 16 steps (twice, if those still gain over 30), in PBEsol from the ground state's orbitals, and then in each other functional from the last one's. That aims at the state which grows out of the ground state, though where the hole pulls an empty level down, electrons can drift into it. HSE06 took one point of that mesh, plus r²SCAN's change from there to the whole mesh. Charges are Bader's, from critic2, and count the hole's own. They're only a rough guide to a shift, since a hole makes its atom's basin swell, and the border between two atoms of one element moves easily. So a species' gain of Bader electrons overstates what the hole draws from the slab, most of all where its atom is bonded to the surface. A bond here is a distance within about 0.4 Å of the sum of two covalent radii.", "scale": "The calculation gives only differences, so each functional is made to match one measured line of each element, which no shift depends on: Al 2p3/2 at 72.7 eV from the Fermi level in aluminium (as given by Preobrajenski et al., 2021), with HSE06 made to match r²SCAN on AlCl3 gas instead; Cl 2p3/2 at 207.39 eV in HCl gas (as given by Beach, 1985); Si 2p3/2 at 107.1 eV in SiH4 gas (our estimate from the 107.3 eV that Ozaki et al., 2016 give for Si 2p, which we take for the doublet's centre). ", "known_errors": "Our lab check was on bare and ended faces of Si, Ge, diamond and SiC, small organic molecules on Si and Ge, and bare III–V faces. r²SCAN missed 31 measured shifts between two lines of one element in one sample by 0.12 eV on average, or 25% of their mean size (HSE06 by 0.12 eV and PBEsol by 0.14 eV), and by 0.6 at most, and had the right sign in 24 of the 25 of 0.2 eV or more. It missed 6 distances between lines of unlike elements by 0.17 eV on average, or 0.06% (HSE06 by 0.16 eV and PBEsol by 0.24 eV), and by 0.3 at most. In a change of those from one species or surface to another it missed by 0.23 eV, or 25% of the changes' mean size. That met our own marks. It had no case like this one, with such a species on this sort of substrate, so these values' errors may be larger. The scale of Al is set in a metallic crystal, and carries over to other materials less well. On such scales r²SCAN's binding energies of gases were off from measurements by -0.1 to +0.1 eV for Sn, -1.2 to -0.3 eV for Ti, -1.1 to -0.3 eV for Cr, +0.3 to +0.4 eV for Fe and +0.2 to +0.9 eV for Co (at most 0.3%), and no other element was tested. A distance between such a line and another element's has that error too, and shifts between like compounds should be surer. On the molecules by which we chose the PAW files, r²SCAN's shifts differed on average from those of all-electron PySCF, whose whole core relaxes, by 0.15 eV for Al (6%; 6 molecules; 0.09 eV in the final-state part alone), 0.09 eV for Cl (3%; 7 molecules; 0.03 eV in the final-state part alone) and 0.18 eV for Si (7%; 6 molecules; 0.11 eV in the final-state part alone). In tests on a few insulators and semiconductors, a line moved by 0.03 eV on average and 0.16 at most with the holes twice as far apart, at the same coverage (21 holes, in PBEsol); by 0.03 eV on average and 0.10 at most with a thicker slab (9 holes, in PBEsol); by 0.01 eV on average and 0.08 at most with a finer k-mesh (15 holes, in PBEsol); by 0.03 eV on average and 0.13 at most with a cutoff of 600 eV and exact projectors (9 holes, in r²SCAN). No shift of a surface species from a free molecule was checked against measurements, and such a one also has the error of the face's vacuum level. The lines are for this coverage, and include the field of the species in the other cells. In three PBEsol tests outside metals, a quarter of the coverage moved a line by 0.14 to 0.37 eV, or 14 to 27% of the species' change to the vacuum level. A line also depends on its structure: bonds 0.02 Å shorter moved one molecule's Hf 4f by 0.22 eV.", "substrate": {"about": "Its own lines are of a hole on one atom near the clean slab's middle, which is only 4 Å under its outermost atoms, moved by their initial-state shifts to the mean of that element's atoms there.", "binding_energy_eV": {"Si 2p3/2": {"r²SCAN": 103.85, "HSE06": 103.91, "PBEsol": 103.99}}, "standard_deviation_of_those_atoms'_levels_in_r²SCAN_eV": {"Si": 0.17}, "electronic_permittivity_in_the_slab's_middle_in_r²SCAN": 11.2, "change_of_the_vacuum_level_from_the_clean_face's_in_r²SCAN_eV": 0.67}, "lines": [{"line": "Al 2p3/2", "atom": "Al1", "which_is": "Al in AlCl3, bonded to H and 3 Cl", "atoms_like_it_with_itself": 1, "bond_lengths_ang": {"H": [1.8], "Cl": [2.08, 2.1, 2.1]}, "height_over_the_clean_face's_outermost_heavy_atom_ang": 2.6, "binding_energy_eV": {"r²SCAN": 79.86, "HSE06": 79.85, "PBEsol": 79.57}, "shifts": [{"from": "free AlCl3's Al bonded to 3 Cl", "eV": {"r²SCAN": -2.78, "HSE06": -2.79, "PBEsol": -2.84}, "initial-state_part_in_r²SCAN_eV": -0.95, "final-state_part_in_r²SCAN_eV": -1.83}], "in_r²SCAN": {"bader_charge_without_and_with_the_hole_e": [2.36, 2.45], "species'_gain_of_bader_electrons_with_the_hole": 0.21, "correction_for_the_hole's_images_already_included_eV": 2.92}}, {"line": "Cl 2p3/2", "atom": "Cl2", "which_is": "Cl in AlCl3, bonded to Al", "atoms_like_it_with_itself": 3, "bond_lengths_ang": {"Al": [2.1]}, "height_over_the_clean_face's_outermost_heavy_atom_ang": 2.1, "binding_energy_eV": {"r²SCAN": 203.92, "HSE06": 203.89, "PBEsol": 203.89}, "shifts": [{"from": "free AlCl3's Cl bonded to Al", "eV": {"r²SCAN": -2.51, "HSE06": -2.54, "PBEsol": -2.55}, "initial-state_part_in_r²SCAN_eV": -0.79, "final-state_part_in_r²SCAN_eV": -1.72}], "in_r²SCAN": {"bader_charge_without_and_with_the_hole_e": [-0.8, -0.01], "species'_gain_of_bader_electrons_with_the_hole": 0.13, "range_of_the_like_atoms'_initial-state_shifts_from_this_one_eV": [-0.19, 0.01], "correction_for_the_hole's_images_already_included_eV": 2.88}}], "agreement_of_the_functionals": {"shifts_whose_sign_they_agree_on": 2, "shifts_whose_sign_they_disagree_on": 0, "their_mean_span": "0.05 eV, or 2% of the shifts' mean size"}, "structure": {"about": "In Å, with z along the outward normal. The atoms with lines are numbered, and the rest of the species and the slab's nearest atoms follow.", "cell_ang": [[10.872, 0.0, 0.0], [0.0, 10.872, 0.0], [0.0, 0.0, 24.0]], "atoms": ["Al1 0.00 0.00 0.00", "Cl2 -1.97 -0.56 -0.48", "H 0.92 -0.94 -1.23", "Cl 0.56 1.96 -0.50", "Cl 0.90 -0.89 1.66", "Si 1.19 -1.20 -2.73", "H -2.32 2.31 -1.17", "H 3.51 1.97 -1.19", "H -1.98 -3.52 -1.19", "H 0.51 4.96 -1.19", "H -4.97 -0.52 -1.19", "Si 2.88 -2.89 -2.63", "H 3.20 -3.21 -1.21", "Si 2.08 0.68 -3.81", "Si -0.69 -2.08 -3.81"]}, "run_times": ["the ground state of a slab in VASP, in PBEsol and then r²SCAN, with its answer to a field (84 atoms): 461 s on 16 vCPUs (AMD EPYC).", "the ground state of a slab in VASP, in PBEsol and then r²SCAN and then HSE06 (84 atoms): 529 s on 16 vCPUs (Intel Xeon).", "a core hole of a slab in VASP, in PBEsol and then r²SCAN, 2 runs (84 atoms): 285 to 328 s each on 16 vCPUs (AMD EPYC).", "a core hole of a slab in VASP, in PBEsol and then r²SCAN and then HSE06, 2 runs (84 atoms): 357 to 438 s each on 16 vCPUs (AMD EPYC, Intel Xeon)."]}